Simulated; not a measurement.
{"step": "CH2CCHC* → CHCCHC* + H*", "face": "Ir(100)", "about": "Part of a network of reactions for the thermal atomic layer deposition of Ir on itself. The slab was cut from the crystal at rev-vdW-DF2's lattice (a = 3.859 Å), and is 7.7 Å thick, with its lowest 60% of atoms held. In rev-vdW-DF2 its surface energy is 22% above that of the lowest face that was tried, (111). In rev-vdW-DF2's tests of this slab with Cl, CO and an adatom, a finer k-mesh than the energies' moved an energy of adsorption by up to 0.009 eV (0.5%), a wider cell (where the site was the same) by 0.02 eV (0.9%), and more held layers by 0.06 eV (3.3%), where the percentages are of those energies' mean size. This face is as it was cut. A real clean Ir(100) takes on a denser, nearly hexagonal top layer, which many adsorbates undo, and which wasn't calculated.", "method": "Plane-wave PAW DFT in our DFT code. rev-vdW-DF2 made the structures and vibrations, from starts that learned potentials proposed, and r²SCAN+rVV10, optB88-vdW and RPBE are single points on those structures. optB88-vdW is close kin to rev-vdW-DF2, so their agreement shows little, and RPBE has no dispersion, so it binds large fragments too weakly. A star marks what is adsorbed. Each fragment is alone in its cell on a clean face, where a film that grows is crowded and rough. Energies are electronic, with no zero-point energy unless they say so. The slab is Ir80, with its lowest 48 atoms held, in a cell of 1.19 nm² by 25 Å, with a dipole correction. Its k-mesh is 2×2 shifted for structures and 3×3 shifted for energies, which are extrapolated from a Gaussian smearing of 0.2 eV. Each energy had a search for lower electronic states. rev-vdW-DF2's also tested for a magnet, and the other methods have spin only where it found one. Wavenumbers are with the slab held still, so by the reduced mass the stretch of a bond to one of its atoms is too low, by up to about half where that atom is much the lighter. Reactants and products are each at their lowest found, and apart, from runs that aren't among those timed here. Atoms count as bonded within 1.22 times the sum of their covalent radii plus 0.1 Å, and hollows of different stacking aren't told apart.", "search": "The learned potential PET-MAD began 18 scans and 40 guesses with the bonds half made, and refined the lowest, which it also tried at 24 other places. Another learned potential climbed from 32 copies of the lowest tops. DFT tried 2 of the lowest paths, and a lower one may exist. Moves between sites and conformers are taken to be faster than the step. One calculator jumped between all these structures, which is the likely cause of any warning on its trajectory's energy.", "known_errors": ["Against 15 barriers of small molecules on Ru, Rh, Ir and NiAl, derived from measurements (three are those of functionals that match molecular beams, one of them RPBE), the mean absolute error was 0.41 eV (46% of the mean size) in rev-vdW-DF2, 0.50 (55%) in r²SCAN+rVV10, 0.35 (39%) in optB88-vdW and 0.16 (18%) in RPBE. On average rev-vdW-DF2 put the 7 from the gas 0.56 eV (77%) too low, the 5 splittings on the surface 0.29 eV (31%) too low and the 3 recombinations 0.28 eV (22%) too high. In rev-vdW-DF2, 29 differences between them of over 0.2 eV (0.87 on average) were 58% off, and 86% had the right sign. So rev-vdW-DF2 missed our pass mark (0.2 eV and 25%, with differences under 50% off and 85% right in sign). RPBE met it. Trends between faces are barely tested. No measured case had a halogen, a precursor or a large ligand, or was on Mo or a silicide.", "A random 162 steps were searched again on PET-MAD alone, about three times as hard and from another seed. In rev-vdW-DF2 its top was over 0.1 eV lower (about 14% of a typical barrier) in 24, and that much higher in 11. Only 10 of the lower ones were converged saddles that lead to the products, and those were at most 0.5 eV lower.", "As a test of the program alone, VASP made r²SCAN+rVV10 single points on the same structures for 1099 steps of smaller fragments without spin. Its barriers differed from our DFT code's by a mean 0.004 eV (0.6% of their mean size), and by at most 0.03."], "outcome": "The top is a saddle that was converged on DFT's forces, with a negative curvature along its mode. DFT relaxations from its two sides gave the structures before and after it. Those could stop at 0.05 eV/Å, so either may be a shelf and no true minimum.", "top_above_the_reactants_eV": {"rev-vdW-DF2": 0.09, "r²SCAN+rVV10": 0.05, "optB88-vdW": 0.17, "RPBE": 0.14, "range": "0.12 eV, 107% of their mean size (0.12 eV without RPBE)"}, "reaction_energy_eV": {"rev-vdW-DF2": -0.61, "r²SCAN+rVV10": -0.7, "optB88-vdW": -0.53, "RPBE": -0.55, "range": "0.17 eV, 28% of their mean size (0.17 eV without RPBE)", "signs": "agree"}, "rates": {"about": "By transition-state theory, at kT/h over the highest in free energy of the top and the two sides, with no tunnelling, diffusion or count of equivalent paths. Where two fragments meet, a constant is per site, and is to be multiplied by both coverages. The adsorbate's atoms vibrate harmonically on a rigid slab, with imaginary modes and those under 50 cm⁻¹ raised to that, which understates the entropy of what is loosely bound.", "°C": [200, 300, 400], "forward": {"rev-vdW-DF2_zero_point_change_to_the_top_eV": -0.11, "rev-vdW-DF2_prefactor_over_the_top_at_300_°C_per_s": "4.7e+12", "log10_rate_constant_per_s": {"rev-vdW-DF2": [12.9, 12.9, 12.9], "r²SCAN+rVV10": [13.0, 13.1, 13.1], "optB88-vdW": [12.0, 12.2, 12.3], "RPBE": [12.4, 12.5, 12.5], "range": [1.0, 0.9, 0.8], "range_without_RPBE": [1.0, 0.9, 0.8]}}, "backward": {"rev-vdW-DF2_zero_point_change_to_the_top_eV": 0.01, "rev-vdW-DF2_prefactor_over_the_top_at_300_°C_per_s": "7.6e+12", "log10_rate_constant_per_s": {"rev-vdW-DF2": [5.3, 6.7, 7.6], "r²SCAN+rVV10": [4.5, 6.1, 7.2], "optB88-vdW": [5.3, 6.7, 7.6], "RPBE": [5.5, 6.8, 7.7], "range": [1.0, 0.7, 0.5], "range_without_RPBE": [0.8, 0.6, 0.4]}}}, "in_rev-vdW-DF2": {"apart": {"CH2CCHC*": "C to 2 Ir (×2); C to 1 Ir (×2)", "CHCCHC*": "C to 3 Ir; C to 1 Ir; C to 2 Ir (×2)", "H*": "H to 2 Ir"}, "along_the_path": {"before": {"eV_against_the_top_on_the_structures_mesh": -0.08, "parting_C5–H6_Å": 1.13, "bonded": "C to 2 Ir (×2); C to 1 Ir (×2)"}, "top": {"eV_against_the_top_on_the_structures_mesh": 0.0, "parting_C5–H6_Å": 1.46, "bonded": "C to 2 Ir (×3); C to 1 Ir; H to 1 Ir"}, "after": {"eV_against_the_top_on_the_structures_mesh": -0.67, "parting_C5–H6_Å": 2.89, "bonded": "C to 3 Ir; C to 1 Ir; C to 2 Ir (×2); H to 2 Ir"}}, "at_the_top": {"bonds_to_the_slab_Å": {"C1–Ir(s)": [1.97, 2.0], "C2–Ir(s)": [2.19], "C4–Ir(s)": [2.02, 2.16], "C5–Ir(s)": [2.13, 2.24], "H6–Ir(s)": [1.67]}, "own_bonds_Å": {"C1–C2": 1.47, "C2–H3": 1.1, "C2–C4": 1.44, "C4–C5": 1.47, "C5–H7": 1.1}, "bader_charge_e": -0.6, "bader_charges_e": {"C1": -0.33, "C2": -0.05, "H3": 0.09, "C4": -0.21, "C5": -0.2, "H6": 0.01, "H7": 0.09}, "work_function_eV": {"clean": 5.81, "with_it": 5.18}, "d_band_centre_of_the_bonded_atoms_when_clean_eV": -2.02, "largest_move_of_a_slab_atom_Å": 0.17, "wavenumbers_cm-1": "712i 212 337 351 430 444 474 481 568 614 631 804 900 1008 1075 1091 1195 1305 1893 2964 3039", "structure_Å": "C1 0.00 0.00 1.26; C2 -0.36 1.22 1.99; H3 -1.02 1.19 2.86; C4 0.28 2.41 1.46; C5 0.08 3.85 1.61; H6 1.37 4.52 1.77; H7 -0.21 4.26 2.60; Ir(s) -1.26 -0.96 0.09; Ir(s) 1.45 -0.81 0.14; Ir(s) -1.30 1.81 0.10; Ir(s) 1.60 1.91 0.01; Ir(s) -1.23 4.54 0.08; Ir(s) 1.56 4.62 0.11"}}, "run_times": ["a search for a fragment's poses with the learned potential PET-MAD (87 atoms): 432 s on 16 vCPUs (AMD EPYC).", "a search for a step's saddles with the learned potential PET-MAD (87 atoms): 520 s on 16 vCPUs (Intel Xeon).", "rev-vdW-DF2 search for a saddle and its ends in our DFT code, with the learned potential PET-MAD choosing the steps (87 atoms): 811 s on 16 vCPUs (AMD EPYC).", "rev-vdW-DF2 relaxation of a slab in our DFT code (80 atoms): 58 s on 16 vCPUs (Intel Xeon).", "rev-vdW-DF2 single point on a slab in our DFT code, with a search for lower electronic states, 3 runs (80 to 87 atoms): 29 to 995 s each on 16 vCPUs (AMD EPYC, Intel Xeon).", "r²SCAN+rVV10 single point on a slab in our DFT code, with a search for lower electronic states, 2 runs (80 to 87 atoms): 193 to 224 s each on 16 vCPUs (AMD EPYC).", "optB88-vdW single point on a slab in our DFT code, with a search for lower electronic states, 2 runs (80 to 87 atoms): 49 to 67 s each on 16 vCPUs (AMD EPYC).", "RPBE single point on a slab in our DFT code, with a search for lower electronic states, 2 runs (80 to 87 atoms): 47 to 56 s each on 16 vCPUs (AMD EPYC).", "searches for saddles and their ends with a learned potential, and not DFT (87 atoms): 20 s on one shared H100.", "rev-vdW-DF2 force constants of an adsorbate by finite differences in our DFT code, 2 runs (87 atoms): 777 to 1,337 s each on 16 vCPUs (Intel Xeon)."]}